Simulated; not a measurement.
{"formula": "Y3Rh", "space_group": "Cmcm", "property": "Bader charges", "method": {"name": "r²SCAN, with Bader's analysis of the density", "program": "our DFT code", "known_error": "In our tests on over 100 crystals, our DFT code's and VASP's mean charges of an element differed by 0.01 e in the median, and by about 0.3 e at most, in perchlorates, where our DFT code's match a calculation with all the electrons."}, "notes": ["Sites are numbered by element in the order of the structure's list, and are given only where an element's atoms differ by 0.05 e or more.", "A Bader charge is not an oxidation state: in a salt it's usually smaller, and in an alloy it also counts how the atoms share the space.", "Our own script averages the atoms' charges, and gives any maximum of the density on a bond between two like atoms of a non-metal or metalloid to those atoms.", "Electrons between the atoms, as in an electride, count as an atom's unless the density has a maximum there."], "caution": "The crystal's structure or ground state is in some doubt; see the notes after the results.", "values": {"mean_charges_e": {"Y": 0.94, "Rh": -2.82}, "charges_of_unlike_sites_e": {"Y1": 0.9, "Y2": 0.96}, "mean_basin_volumes_Å3": {"Y": 24.1, "Rh": 37.2}}, "structure": {"cell": {"a": 3.78, "b": 12.24, "c": 9.455}, "sites": [["Y", "4c", 0, 0.0789, 0.25], ["Y", "8f", 0, 0.3596, 0.0686], ["Rh", "4c", 0, 0.7528, 0.25]], "relaxed_in": "r²SCAN", "starting_structure": "a calculated one from the Open Quantum Materials Database"}, "ground_state": {"method": "r²SCAN", "program": "our DFT code", "energy_above_hull_meV_per_atom": 37, "magnetic_order": "ferromagnetic", "kind_of_order_is_decided_in_this_method": false}, "notes_on_the_results": {"notes": ["The remaining notes are on the crystal's structure and ground state.", "The crystal lies 37 meV per atom above another structure of this formula, one from the Materials Project in space group Pnma.", "The magnetic order is undecided, since a rougher run with opposed spins, which are slight within the atomic spheres, ended near or below parallel spins and wasn't followed up. DFT often gives a metal weak moments that the real one lacks, so this one's may not be real."]}, "run_times": {"this_property": ["Our DFT code, r²SCAN single point with Bader charges, 2 runs (8 atoms, 432 k-points, spin-polarised): 54 s to 2.2 min each on 16 vCPUs (Intel Xeon)."]}}